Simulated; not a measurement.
{"formula": "FeTe2O5Br", "space_group": "P2_1/c", "property": "sound speeds, the Debye temperature, and rough estimates of the thermal conductivity", "method": {"name": "Christoffel's equation for sound, starting from the crystal as relaxed in LDA", "program": "dft", "run_in": "LDA", "by_quantity": ["Debye temperature, longitudinal speed of sound, transverse speed of sound: LDA, from the elastic constants"], "in_general": "The elastic constants, from strained cells in the ground state's own method, give the speeds and the Debye temperature. Cahill's model gives the conductivity of a glass, and Slack's formula a rough one for the crystal, with no scattering calculated and the anharmonicity guessed from Poisson's ratio. In our test on 51 measured crystals, with r²SCAN's elastic constants, Slack's was typically off by a factor of 2.6, either way. The ground state's own program gives the stresses. Our own scripts fit the elastic constants to them, and apply the published formulas."}, "caution": "Some of these results are doubtful; see the notes after them.", "structure": {"cell": {"a": 13.32, "b": 6.44, "c": 13.848, "beta": 112.65}, "sites": [["Fe", "4e", 0.036, 0.1835, 0.1266], ["Fe", "4e", 0.1256, 0.0014, 0.497], ["Te", "4e", 0.1082, 0.6711, 0.2284], ["Te", "4e", 0.2262, 0.5144, 0.5652], ["Te", "4e", 0.3218, 0.2009, 0.4244], ["Te", "4e", 0.3651, 0.052, 0.7139], ["Br", "4e", 0.3791, 0.6704, 0.8298], ["Br", "4e", 0.4382, 0.74, 0.0936], ["O", "4e", 0.0201, 0.2453, 0.2507], ["O", "4e", 0.0298, 0.5145, 0.1014], ["O", "4e", 0.1061, 0.7031, 0.4666], ["O", "4e", 0.1057, 0.578, 0.657], ["O", "4e", 0.1211, 0.2114, 0.0416], ["O", "4e", 0.2018, 0.0332, 0.4102], ["O", "4e", 0.2756, 0.2112, 0.7771], ["O", "4e", 0.243, 0.0477, 0.9342], ["O", "4e", 0.2309, 0.5827, 0.1329], ["O", "4e", 0.3424, 0.2574, 0.6071]], "relaxed_in": "LDA", "starting_structure": "a measured one from the Crystallography Open Database"}, "values": {"longitudinal_sound_speed_of_a_polycrystal_in_km/s": 3.77, "shear_sound_speed_of_a_polycrystal_in_km/s": 2.07, "Debye_mean_of_the_sound_speeds_in_km/s": 2.27, "highest_sound_speed_in_any_direction_in_km/s": 4.58, "lowest_sound_speed_in_any_direction_in_km/s": 1.51, "acoustic_impedance_of_a_polycrystal_in_MRayl": 21.5, "Debye_temperature_from_the_elastic_constants_in_K": 273, "least_lattice_thermal_conductivity_at_300_K_by_Cahill's_model_in_W/(m_K)": 0.68, "lattice_thermal_conductivity_at_300_K_by_Slack's_formula_in_W/(m_K)": 0.6}, "notes_on_the_results": {"notes": ["Sound, from the elastic constants by the DFT code's LDA: in a polycrystal 3.77 km/s lengthwise and 2.07 in shear, from a bulk modulus of 48.3 GPa, a shear modulus of 24.5 GPa and a density of 5.71 g/cm³. Its acoustic impedance is 21.5 MRayl.", "The three waves' speeds in km/s are 3.57, 2.21 and 1.89 along a; 4.58, 2.34 and 2.01 along b; 4.04, 2.27 and 1.53 along c. Over all directions they range from 1.51 to 4.58.", "Debye temperature: 273 K, from a mean speed of 2.27 km/s, which is over the single crystal's directions and weights the slowest waves most.", "Cahill's model gives 0.68 W/(m K) at 300 K for the conductivity that its lattice would have as a glass, which is roughly the least that it could have.", "Slack's formula gives 0.57 W/(m K) at 300 K, for 72 atoms in the primitive cell and a Grüneisen parameter of 1.67, which is only guessed from Poisson's ratio, 0.28. No scattering of phonons was calculated. That is under the value for a glass, so one of the two estimates has failed here.", "The constants are rough, as the k-mesh had to be coarser than usual to fit in the machine's memory."], "on_the_method": {"caveats": ["The constants are rough, as the k-mesh had to be coarser than usual to fit in the machine's memory."]}}, "run_times": {"this_calculation": ["LDA relaxation in a fixed cell for the elastic constants, 5 runs (72 atoms, 84 k-points, spin-polarised): from 8.2 min (1 step) to 30 min (10 steps) on 16 vCPUs, summing to 1.8 h.", "LDA relaxation in a fixed cell for the elastic constants, 4 runs (72 atoms, 84 k-points, spin-polarised): from 19 min (8 steps) to 32 min (10 steps) on 32 vCPUs (AMD EPYC), summing to 96 min.", "LDA single point for the elastic constants (72 atoms, 84 k-points, spin-polarised): 11 min on 16 vCPUs (AMD EPYC).", "Together these used 83 vCPU-hours."]}}